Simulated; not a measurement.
{"formula": "CuBSe2", "space_group": "I-42d", "property": "point defect", "of": {"defect": "B vacancy"}, "method": {"name": "HSE06 supercell at one k-point, with the atoms held where r²SCAN left them after a search in PBEsol, and corrected for its size", "program": "VASP 6.6.1, with our DFT code for the band gap and the permittivities, our DFT code for the step to the valence-band top, and pydefect 0.10.1 for the correction", "known_error": "This sort of defect wasn't checked systematically, but donors' levels deeper than 0.1 eV were 0.3 eV from measured ones on average, and anion vacancies' 0.5 eV. Any check of this hybrid's levels against measurement, here or in the notes, used r²SCAN's step from the supercell's highest filled level to the valence-band top. None was repeated with the hybrid's own step, which is used here. That step is calculated in our DFT code, and is taken to be the same in VASP."}, "notes": ["At a charge of −1 or above, the vacancy's holes can bond the anions around it in many ways. So further starting structures brought those anions together, or moved one towards the empty site. The most promising new structures, if any, were also relaxed in r²SCAN, and count where it finds them clearly lower. A still lower one isn't ruled out.", "The remaining notes are on the crystal's structure and ground state.", "r²SCAN puts Cu's and Ag's filled d levels too high, so such a compound's gap is typically 0.6 to 1.1 eV too narrow, and can close."], "caution": "Some of these results are doubtful; see the notes after them.", "values": {"host_band_gap_eV": 2.39, "stable_charges": [0, -1, -2, -3], "transition_levels": [{"charges": "0/-1", "above_valence_band_eV": null, "below_conduction_band_eV": null}, {"charges": "-1/-2", "above_valence_band_eV": 0.66, "below_conduction_band_eV": 1.73}, {"charges": "-2/-3", "above_valence_band_eV": 1.22, "below_conduction_band_eV": 1.17}]}, "structure": {"cell": {"a": 5.287, "c": 9.67}, "sites": [["Cu", "4a", 0, 0, 0], ["B", "4b", 0, 0, 0.5], ["Se", "8d", 0.2963, 0.25, 0.125]], "relaxed_in": "r²SCAN", "starting_structure": "a calculated one from the Materials Project"}, "ground_state": {"method": "r²SCAN", "program": "our DFT code", "energy_above_hull_meV_per_atom": 42, "magnetic_order": "none"}, "notes_on_the_results": {"notes": ["Charges from +3 to −3 were calculated, in a supercell of 48 atoms whose images lie 9.7 Å apart. There, at one mean-value k-point, away from Γ, VASP relaxed 37 defect structures with PBEsol, and then, with r²SCAN, the best at each charge that the defect held. A relaxation stops, often at its first step in the second functional, once it is predicted to gain under 4 meV more in the first or 8 meV in the second, and that gain is counted. One that runs out of steps may have up to 50 meV left. The size correction (after Kumagai and Oba) uses a static permittivity of 9.9.", "VASP then ran HSE06 on five of the defect's structures and on the perfect cell, with the atoms held. Those are the states that were stable in r²SCAN or might become so, and the hybrid hasn't tested any other charge. The valence-band top is the perfect cell's highest level, moved by HSE06's own step from its k-point to the true top, and the gap of 2.4 eV is HSE06's by our DFT code. The step from the perfect cell's highest filled level to the valence-band top is 0.47 eV, by two HSE06 runs in our DFT code on r²SCAN's structures: the perfect supercell at its one k-point, and the crystal's own cell on a k-mesh. Having only one k-point shifts that level, usually downwards through the exact exchange, and counting the step from it cancels that error.", "A carrier is widely spread in the hybrid. In so small a cell its exchange with itself and the size correction then make its level too deep, so that isn't settled. In our tests such acceptors came out 0.15 to 0.35 eV deeper than measured.", "As the Fermi level rises through the gap, the defect's charge goes from 0 to −1, then −2, then −3. (0/−1) isn't settled, and came out 0.29 eV above the valence-band top and 2.11 eV below the conduction-band bottom. (−1/−2) lies 0.66 eV above the valence-band top and 1.73 eV below the conduction-band bottom. (−2/−3) lies 1.22 eV above the valence-band top and 1.17 eV below the conduction-band bottom. No positive state was found to be stable in the gap.", "At a charge of −3, its 4 nearest Se (at first 2.09 Å away) move by under 0.05 Å on average. At a charge of −2, with one unpaired electron and 32% of the atoms' spin on two Se, its 4 nearest Se (at first 2.09 Å away) move about 0.05 Å outwards. At a charge of −1, its 4 nearest Se (at first 2.09 Å away) move about 0.05 Å outwards. At a charge of 0, with one unpaired electron and 41% of the atoms' spin on two Se and one Cu, its 4 nearest Se (at first 2.09 Å away) move by under 0.05 Å on average.", "At a charge of 0 a carrier has a wide orbital, which in so small a cell gains up to 0.16 eV too much by exchange with itself, so it may be bound that much less."]}, "run_times": {"this_property": ["Our DFT code, r²SCAN single point (8 atoms, 75 k-points): 4 s on 4 vCPUs (AMD EPYC).", "Our DFT code, HSE06 single point with band energies (8 atoms, 75 k-points, bands at 2 k-points): 17 s on 16 vCPUs (AMD EPYC).", "Our DFT code, r²SCAN single point with band energies (8 atoms, 147 k-points, bands at 4 k-points): 13 s on 4 vCPUs (AMD EPYC).", "Our DFT code, r²SCAN DFPT Γ-point phonons, permittivity and Born charges with their ground state (8 atoms, 5×5×5 k-mesh, further k-points of its own for the field's response): 31 s on 16 vCPUs (Intel Xeon).", "pydefect, finite-size charge corrections, 40 runs: 1 to 3 s each on 4 vCPUs, summing to 80 s.", "Our DFT code, HSE06 single point of the perfect supercell for the step to the valence-band top (48 atoms, 1 k-point): 12 s on 16 vCPUs (Intel Xeon).", "Our DFT code, HSE06 single point with band edges for the step to the valence-band top (8 atoms, 180 k-points): 16 s on 16 vCPUs (Intel Xeon).", "Its runs, timed or not, include those on the perfect crystal, and the semilocal search for the defect's structures."]}}